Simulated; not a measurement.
{"formula": "Pt9In2Bi", "space_group": "P4/mmm", "property": "optical response and colour of a metal", "method": {"name": "r²SCAN", "program": "dft", "known_error": "In our tests on 21 metals, its reflectance near 633 nm missed the measured one by 4 percentage points in the median, but by 19 to 28 in copper, TiN and AuAl₂, and in an earlier test by 38 in VN."}, "notes": ["The spectrum is that of independent particles, without local fields or spin–orbit coupling. The free electrons' damping isn't calculated, but taken as 0.1 eV. The transitions between bands are smeared by 0.1 eV, and their lifetimes, which would smooth peaks and dips, are left out.", "A reflectance is a flat surface's at normal incidence, and the colour is that of its mirror reflection in daylight. They and ε are means over polarisations. The film is free-standing and has that mean ε, and the sunlight is AM1.5G. The sphere is far smaller than the wavelength, and a value for a range is a mean over photon energy.", "The lowest plasmon is taken as the first energy at which ε₁ rises through zero with an ε₂ under 2, or under 5 if that zero is sharp. The strongest peak of energy loss can lie far higher. Over 8 eV ε₁ often grazes zero, so the plasmon can be many eV wide, and another zero could have counted. Its energy hasn't been tested against measurement."], "structure": {"cell": {"a": 4.048, "c": 12.173}, "sites": [["Pt", "1a", 0, 0, 0], ["Pt", "2e", 0, 0.5, 0.5], ["Pt", "2g", 0, 0, 0.3361], ["Pt", "4i", 0, 0.5, 0.1746], ["In", "2h", 0.5, 0.5, 0.3395], ["Bi", "1c", 0.5, 0.5, 0]], "relaxed_in": "r²SCAN", "starting_structure": "a calculated one from the Alexandria database"}, "values": {"unscreened_plasma_energy_of_free_electrons_eV": 2.43, "least_unscreened_plasma_energy_over_polarisations_eV": 2.17, "polarisation_of_plasmon_and_onset": "across c", "lowest_plasmon_eV": 21.93, "interband_onset_eV": null, "reflectance_percent": {"450 nm": 60, "550 nm": 63, "633 nm": 65, "650 nm": 65}, "permittivity_at_633_nm": {"ε1": -0.99, "ε2": 41}, "interband_ε2": {"0.5 eV": 21, "0.75 eV": 28, "1 eV": 33, "1.25 eV": 47, "1.5 eV": 46, "2 eV": 40, "3 eV": 21, "5 eV": 6.9}, "plasmonic_quality_−ε1/ε2_at_633_nm": 0.02, "colour_CIELAB": {"L*": 84, "a*": 1, "b*": 3, "C*": 3}, "sunlight_absorbed_by_an_opaque_piece_percent": 38, "daylight_through_a_10_nm_film_percent": 13, "width_of_hyperbolic_range_eV": 0.0, "absorption_of_a_small_sphere_in_water_um2_per_um3": {"400 to 700 nm": 9.8, "700 to 1350 nm": 2.2}, "mean_interband_ε2_from_800_to_2500_nm": 36}, "ground_state": {"method": "r²SCAN", "program": "dft", "energy_above_hull_meV_per_atom": 20, "magnetic_order": "none"}, "notes_on_the_results": {"notes": ["The free electrons' plasma energy is 2.43 eV (2.5 across c and 2.2 along c). The plasmon is given for light polarised across c, where the crystal conducts best. That polarisation's ε₁ first rises through zero at 0.35 eV, but with an ε₂ of 31 that is too damped to count as a plasmon. The lowest zero that is sharp, or has little loss, is the plasmon at 21.93 eV.", "Up to 8 eV, the mean ε₂ of the transitions between bands has a local peak of 50 at 1.7 eV. For light polarised across c, the ε₂ of the transitions between bands is already over 1 at 0.3 eV, the lowest energy that is looked at, so no onset is given. A clear window, in which it stays under 1 just above the plasmon, is looked for only where the plasmon lies under 5 eV.", "The absorption of a small sphere of it in water has no strong, clear peak between 0.5 and 5 eV, but rises to 68 μm² per μm³ by 5 eV. The sphere's plasmon needs ε₁ near −3.5 and a small ε₂.", "From 5.14 eV to 5.49 eV, ε₁ is negative for one polarisation and positive for another, and that is the widest of several such stretches. But to count as hyperbolic it has to be larger in size than ε₂ in both, and no such range is 0.05 eV wide. Within that stretch it comes nearest at 5.24 eV, where ε is −0.42 + 6.7i across c and 0.41 + 6.6i along c."]}, "run_times": {"this_property": ["r²SCAN single point with independent-particle optics (12 atoms, 288 k-points, 209 bands, k·p interpolation between the k-points): 97 s on 4 vCPUs (AMD EPYC)."]}}